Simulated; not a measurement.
{"step": "HfHCp(NH)* → HfH(NH)* + (Cp)*", "abbreviations": {"Cp": "cyclopentadienyl, C5H5"}, "face": "HfN(100)", "about": "Part of a network of reactions for the thermal atomic layer deposition of HfN on itself. The slab was cut from the crystal at rev-vdW-DF2's lattice (a = 4.529 Å), and is 6.9 Å thick, with its lowest 50% of atoms held and Hf and N outermost. In rev-vdW-DF2 it had the lowest surface energy of 6 endings with the film's own formula, of 6 low-index faces that aren't polar, each in its smallest cell. In rev-vdW-DF2's tests of this slab with Cl, CO and an adatom, a finer k-mesh than the energies' moved an energy of adsorption by up to 0.02 eV (1.1%), a wider cell (where the site was the same) by 0.01 eV (0.6%), and more held layers by 0.07 eV (3.0%), where the percentages are of those energies' mean size. Its low work function can bring the program's warning of density in the vacuum, but 7.5 Å more vacuum moved the energies of NH₃, NH₂ and Br by at most 0.001 eV (0.1% of their binding). Vibrations are taken on a rigid slab, so by the reduced mass the stretch of a bond to one of its N, other than H's, can be a quarter or more too low.", "method": "Plane-wave PAW DFT in our DFT code. rev-vdW-DF2 made the structures and vibrations, from starts that learned potentials proposed, and r²SCAN+rVV10, optB88-vdW and RPBE are single points on those structures. optB88-vdW is close kin to rev-vdW-DF2, so their agreement shows little, and RPBE has no dispersion, so it binds large fragments too weakly. A star marks what is adsorbed. Each fragment is alone in its cell on a clean face, where a film that grows is crowded and rough. Energies are electronic, with no zero-point energy unless they say so. The slab is Hf40N40, with its lowest 40 atoms held, in a cell of 1.03 nm² by 25 Å, with a dipole correction. Its k-mesh is 2×2 shifted for structures and 3×3 for energies, which are extrapolated from a Gaussian smearing of 0.2 eV. Each energy had a search for lower electronic states. rev-vdW-DF2's also tested for a magnet, and the other methods have spin only where it found one. Wavenumbers are with the slab held still, so by the reduced mass the stretch of a bond to one of its atoms is too low, by up to about half where that atom is much the lighter. Reactants and products are each at their lowest found, and apart, from runs that aren't among those timed here. Atoms count as bonded within 1.22 times the sum of their covalent radii plus 0.1 Å, and hollows of different stacking aren't told apart.", "search": "The learned potential PET-MAD began 64 scans, and refined the lowest, which it also tried at 24 other places. Another learned potential climbed from 32 copies of the lowest tops. DFT tried 1 of the lowest paths, and a lower one may exist. Moves between sites and conformers are taken to be faster than the step. One calculator jumped between all these structures, which is the likely cause of any warning on its trajectory's energy.", "known_errors": ["Against 15 barriers of small molecules on Ru, Rh, Ir and NiAl, derived from measurements (three are those of functionals that match molecular beams, one of them RPBE), the mean absolute error was 0.41 eV (46% of the mean size) in rev-vdW-DF2, 0.50 (55%) in r²SCAN+rVV10, 0.35 (39%) in optB88-vdW and 0.16 (18%) in RPBE. On average rev-vdW-DF2 put the 7 from the gas 0.56 eV (77%) too low, the 5 splittings on the surface 0.29 eV (31%) too low and the 3 recombinations 0.28 eV (22%) too high. In rev-vdW-DF2, 29 differences between them of over 0.2 eV (0.87 on average) were 58% off, and 86% had the right sign. So rev-vdW-DF2 missed our pass mark (0.2 eV and 25%, with differences under 50% off and 85% right in sign). RPBE met it. Trends between faces are barely tested. No measured case had a halogen, a precursor or a large ligand, or was on Mo or a silicide.", "In all 26 whole reactions that were checked against tabulated enthalpies (of metal halides, carbonyls and RuO₄), all four methods put the way from the gaseous precursor to the film too far uphill, by a mean 1.6 to 1.9 eV a molecule (47% to 57% of the mean size). Their spread doesn't show this error, and how it's shared among the steps is unknown.", "A random 162 steps were searched again on PET-MAD alone, about three times as hard and from another seed. In rev-vdW-DF2 its top was over 0.1 eV lower (about 14% of a typical barrier) in 24, and that much higher in 11. Only 10 of the lower ones were converged saddles that lead to the products, and those were at most 0.5 eV lower.", "As a test of the program alone, VASP made r²SCAN+rVV10 single points on the same structures for 1099 steps of smaller fragments without spin. Its barriers differed from our DFT code's by a mean 0.004 eV (0.6% of their mean size), and by at most 0.03."], "outcome": "The top is a saddle that was converged on DFT's forces, with a negative curvature along its mode. DFT relaxations from its two sides gave the structures before and after it. Those could stop at 0.05 eV/Å, so either may be a shelf and no true minimum. It's the highest point of a path of several stages, not all of which DFT followed.", "top_above_the_reactants_eV": {"rev-vdW-DF2": 1.68, "r²SCAN+rVV10": 1.64, "optB88-vdW": 1.54, "RPBE": 1.93, "range": "0.39 eV, 23% of their mean size (0.14 eV without RPBE)"}, "reaction_energy_eV": {"rev-vdW-DF2": 1.02, "r²SCAN+rVV10": 0.94, "optB88-vdW": 0.9, "RPBE": 1.26, "range": "0.36 eV, 35% of their mean size (0.12 eV without RPBE)", "signs": "agree"}, "rates": {"about": "By transition-state theory, at kT/h over the highest in free energy of the top and the two sides, with no tunnelling, diffusion or count of equivalent paths. Where two fragments meet, a constant is per site, and is to be multiplied by both coverages. The adsorbate's atoms vibrate harmonically on a rigid slab, with imaginary modes and those under 50 cm⁻¹ raised to that, which understates the entropy of what is loosely bound.", "°C": [200, 300, 400], "forward": {"rev-vdW-DF2_zero_point_change_to_the_top_eV": -0.07, "rev-vdW-DF2_prefactor_over_the_top_at_300_°C_per_s": "6.4e+12", "log10_rate_constant_per_s": {"rev-vdW-DF2": [-4.4, -1.4, 0.8], "r²SCAN+rVV10": [-4.0, -1.0, 1.1], "optB88-vdW": [-2.9, -0.1, 1.8], "RPBE": [-7.1, -3.6, -1.1], "range": [4.2, 3.5, 2.9], "range_without_RPBE": [1.5, 1.3, 1.0]}}, "backward": {"rev-vdW-DF2_zero_point_change_to_the_top_eV": 0.01, "rev-vdW-DF2_prefactor_over_the_top_at_300_°C_per_s": "1.7e+12", "log10_rate_constant_per_s": {"rev-vdW-DF2": [5.0, 6.3, 7.2], "r²SCAN+rVV10": [4.7, 6.0, 6.9], "optB88-vdW": [5.3, 6.5, 7.4], "RPBE": [5.0, 6.3, 7.2], "range": [0.6, 0.5, 0.5], "range_without_RPBE": [0.6, 0.5, 0.5]}}}, "in_rev-vdW-DF2": {"apart": {"HfHCp(NH)*": "Hf to 4 Hf and 1 N; H to 1 Hf; N to 1 Hf", "HfH(NH)*": "Hf to 4 Hf and 1 N; H to 1 Hf; N to 1 Hf", "(Cp)*": "C to 1 Hf (×2)"}, "along_the_path": {"before": {"eV_against_the_top_on_the_structures_mesh": -0.21, "parting_Hf1–C10_Å": 2.84, "bonded": "Hf to 4 Hf and 1 N; C to 1 Hf (×2); H to 1 Hf; N to 1 Hf"}, "top": {"eV_against_the_top_on_the_structures_mesh": 0.0, "parting_Hf1–C10_Å": 3.87, "bonded": "Hf to 4 Hf and 1 N; C to 1 Hf (×2); H to 1 Hf; N to 1 Hf"}, "after": {"eV_against_the_top_on_the_structures_mesh": -0.43, "parting_Hf1–C10_Å": 4.57, "bonded": "Hf to 4 Hf and 1 N; C to 1 Hf (×5); H to 1 Hf; N to 1 Hf"}}, "at_the_top": {"bonds_to_the_slab_Å": {"Hf1–N(s)": [2.06], "Hf1–Hf(s)": [3.05, 3.05, 3.11, 3.24], "C2–Hf(s)": [2.64], "C4–Hf(s)": [2.63], "H12–Hf(s)": [2.0], "N13–Hf(s)": [2.14]}, "own_bonds_Å": {"C2–C4": 1.42, "C4–C6": 1.44, "C6–C8": 1.41, "C2–C10": 1.43, "C8–C10": 1.41, "Hf1–H12": 2.08, "Hf1–N13": 1.99}, "bader_charge_e": -1.19, "bader_charges_e": {"Hf1": 1.26, "C2": -0.19, "C4": -0.17, "C6": -0.17, "C8": -0.05, "C10": -0.12, "N13": -1.48}, "work_function_eV": {"clean": 2.87, "with_it": 3.55}, "d_band_centre_of_the_bonded_atoms_when_clean_eV": 1.44, "largest_move_of_a_slab_atom_Å": 0.23, "wavenumbers_cm-1": "19 55 61 73 99 128 143 164 166 242 394 409 550 580 584 611 628 683 689 733 783 814 833 842 979 1001 1033 1055 1097 1112 1229 1234 1331 1351 1412 1420 3052 3068 3087 3101 3138 3429", "structure_Å": "Hf1 0.00 0.00 2.03; C2 -3.78 -3.47 2.64; H3 -3.60 -4.55 2.69; C4 -5.05 -2.86 2.48; H5 -6.01 -3.39 2.44; C6 -4.89 -1.45 2.69; H7 -5.71 -0.73 2.77; C8 -3.54 -1.23 3.04; H9 -3.11 -0.26 3.25; C10 -2.85 -2.45 2.97; H11 -1.79 -2.61 3.19; H12 -1.85 0.96 1.95; N13 1.69 -1.03 2.19; H14 2.30 -1.52 2.85; Hf(s) -2.13 0.93 -0.04; Hf(s) -1.12 -2.21 -0.05; Hf(s) 2.03 -1.18 0.08; Hf(s) 1.02 1.98 -0.05; N(s) -0.04 -0.12 -0.02; Hf(s) -4.13 -3.17 0.04"}}, "doubts": ["Some of these results are doubtful; see the notes after them."], "notes_on_the_results": {"doubts": ["On a rigid slab the saddle has no imaginary mode, so its lowest one is left out of the rates."]}, "run_times": ["a search for a fragment's poses with the learned potential PET-MAD (94 atoms): 823 s on 16 vCPUs (Intel Xeon).", "a search for a step's saddles with the learned potential PET-MAD (94 atoms): 3,913 s on 16 vCPUs (AMD EPYC).", "rev-vdW-DF2 search for a saddle and its ends in our DFT code, with the learned potential PET-MAD choosing the steps, 2 runs (94 atoms): 744 to 1,926 s each on 16 vCPUs (Intel Xeon).", "rev-vdW-DF2 relaxation of a slab in our DFT code (80 atoms): 41 s on 16 vCPUs (AMD EPYC).", "rev-vdW-DF2 single point on a slab in our DFT code, with a search for lower electronic states, 3 runs (80 to 94 atoms): 50 to 1,427 s each on 16 vCPUs (AMD EPYC, Intel Xeon).", "r²SCAN+rVV10 single point on a slab in our DFT code, with a search for lower electronic states, 2 runs (80 to 94 atoms): 185 to 366 s each on 16 vCPUs (AMD EPYC).", "optB88-vdW single point on a slab in our DFT code, with a search for lower electronic states, 2 runs (80 to 94 atoms): 68 to 76 s each on 16 vCPUs (AMD EPYC).", "RPBE single point on a slab in our DFT code, with a search for lower electronic states, 2 runs (80 to 94 atoms): 60 to 174 s each on 16 vCPUs (AMD EPYC, Intel Xeon).", "searches for saddles and their ends with a learned potential, and not DFT (94 atoms): 13 s on one shared H100.", "rev-vdW-DF2 force constants of an adsorbate by finite differences in our DFT code, 3 runs (94 atoms): 615 to 1,736 s each on 16 vCPUs (AMD EPYC, Intel Xeon)."]}